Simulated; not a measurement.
{"formula": "SbSeS5", "space_group": "P1", "property": "Raman spectrum", "method": {"name": "harmonic modes at Γ, from force constants by displacements in r²SCAN+rVV10, and Born charges and Raman tensors by perturbation theory in r²SCAN, with Placzek's formula for a powder's areas at 532 nm and 300 K, off resonance", "program": "The DFT code, with our own scripts for the modes, their symmetries and their areas", "known_error": "In our tests on 40 insulators, half of 110 measured Raman lines were met within 1.4%, and nine in ten within 7%; the line of largest area was the one that is measured strongest in 8 of 10 crystals (whose spectra we took from memory), and no efficiency was set against a measured one."}, "notes": ["Strongest means of largest area. Widths aren't calculated, and a narrow line may stand taller.", "Only a few kinds of bond are examined in naming a mode's motion, so it may also stretch others.", "Polar modes are given at their transverse frequencies, with only the Raman area that is scattered within about 15 cm⁻¹ of those. Their longitudinal and oblique waves scatter at other frequencies, and are left out of the lines, the total and the shares.", "Stability away from Γ wasn't calculated.", "The values leave out spin–orbit coupling.", "The remaining notes are on the crystal's structure and ground state.", "The gap in r²SCAN+rVV10 is typically 20 to 30% too narrow, by our tests."], "caution": "Some of these results are doubtful; see the notes after them.", "values": {"lines_allowed_by_symmetry": 39, "strongest_line_cm-1": 286, "strongest_line_percent_of_area": 11, "strongest_line_efficiency_1e-9_per_cm_per_sr": 2400, "total_efficiency_1e-9_per_cm_per_sr": 21000, "lines": [{"frequency_cm-1": 27, "symmetry": "A", "area_percent_of_strongest": null, "kinetic_energy_and_motion": "S 51%, Se 33%, Sb 16%"}, {"frequency_cm-1": 39, "symmetry": "A", "area_percent_of_strongest": null, "kinetic_energy_and_motion": "S 44%, Sb 35%, Se 22%"}, {"frequency_cm-1": 43, "symmetry": "A", "area_percent_of_strongest": null, "kinetic_energy_and_motion": "Sb 57%, S 35%"}, {"frequency_cm-1": 45, "symmetry": "A", "area_percent_of_strongest": null, "kinetic_energy_and_motion": "S 55%, Se 23%, Sb 22%"}, {"frequency_cm-1": 61, "symmetry": "A", "area_percent_of_strongest": 18, "kinetic_energy_and_motion": "S 58%, Sb 22%, Se 20%"}, {"frequency_cm-1": 65, "symmetry": "A", "area_percent_of_strongest": 23, "kinetic_energy_and_motion": "S 51%, Sb 36%"}, {"frequency_cm-1": 77, "symmetry": "A", "area_percent_of_strongest": 18, "kinetic_energy_and_motion": "S 74%, Se 16%"}, {"frequency_cm-1": 79, "symmetry": "A", "area_percent_of_strongest": 21, "kinetic_energy_and_motion": "Se 42%, S 36%, Sb 22%"}, {"frequency_cm-1": 81, "symmetry": "A", "area_percent_of_strongest": 29, "kinetic_energy_and_motion": "Se 49%, S 30%, Sb 21%"}, {"frequency_cm-1": 91, "symmetry": "A", "area_percent_of_strongest": 6, "kinetic_energy_and_motion": "S 51%, Sb 36%"}, {"frequency_cm-1": 95, "symmetry": "A", "area_percent_of_strongest": 14, "kinetic_energy_and_motion": "S 81%"}, {"frequency_cm-1": 109, "symmetry": "A", "area_percent_of_strongest": 22, "kinetic_energy_and_motion": "S 73%, Se 18%"}, {"frequency_cm-1": 117, "symmetry": "A", "area_percent_of_strongest": 18, "kinetic_energy_and_motion": "S 51%, Se 28%, Sb 22%"}, {"frequency_cm-1": 120, "symmetry": "A", "area_percent_of_strongest": 66, "kinetic_energy_and_motion": "S 67%, Se 19%"}, {"frequency_cm-1": 126, "symmetry": "A", "area_percent_of_strongest": 26, "kinetic_energy_and_motion": "S 60%, Sb 20%, Se 20%"}, {"frequency_cm-1": 134, "symmetry": "A", "area_percent_of_strongest": 37, "kinetic_energy_and_motion": "S 57%, Se 38%"}, {"frequency_cm-1": 143, "symmetry": "A", "area_percent_of_strongest": 21, "kinetic_energy_and_motion": "S 89%"}, {"frequency_cm-1": 146, "symmetry": "A", "area_percent_of_strongest": 47, "kinetic_energy_and_motion": "S 87%"}, {"frequency_cm-1": 161, "symmetry": "A", "area_percent_of_strongest": 8, "kinetic_energy_and_motion": "S 77%, Se 19%"}, {"frequency_cm-1": 173, "symmetry": "A", "area_percent_of_strongest": 14, "kinetic_energy_and_motion": "S 88%"}, {"frequency_cm-1": 176, "symmetry": "A", "area_percent_of_strongest": 14, "kinetic_energy_and_motion": "S 80%, Se 15%"}, {"frequency_cm-1": 205, "symmetry": "A", "area_percent_of_strongest": 9, "kinetic_energy_and_motion": "S 82%"}, {"frequency_cm-1": 216, "symmetry": "A", "area_percent_of_strongest": 25, "kinetic_energy_and_motion": "S 85%"}, {"frequency_cm-1": 267, "symmetry": "A", "area_percent_of_strongest": 33, "kinetic_energy_and_motion": "S 92%"}, {"frequency_cm-1": 272, "symmetry": "A", "area_percent_of_strongest": 26, "kinetic_energy_and_motion": "S 92%"}, {"frequency_cm-1": 286, "symmetry": "A", "area_percent_of_strongest": 100, "kinetic_energy_and_motion": "S 79%"}, {"frequency_cm-1": 289, "symmetry": "A", "area_percent_of_strongest": 17, "kinetic_energy_and_motion": "S 84%, Sb 15%"}, {"frequency_cm-1": 297, "symmetry": "A", "area_percent_of_strongest": 13, "kinetic_energy_and_motion": "S 87%"}, {"frequency_cm-1": 313, "symmetry": "A", "area_percent_of_strongest": 25, "kinetic_energy_and_motion": "S 79%"}, {"frequency_cm-1": 318, "symmetry": "A", "area_percent_of_strongest": 54, "kinetic_energy_and_motion": "S 83%, Sb 17%"}, {"frequency_cm-1": 327, "symmetry": "A", "area_percent_of_strongest": 6, "kinetic_energy_and_motion": "S 85%"}, {"frequency_cm-1": 340, "symmetry": "A", "area_percent_of_strongest": 14, "kinetic_energy_and_motion": "S 72%, Se 28%"}, {"frequency_cm-1": 359, "symmetry": "A", "area_percent_of_strongest": 46, "kinetic_energy_and_motion": "S 77%, Se 23%"}, {"frequency_cm-1": 384, "symmetry": "A", "area_percent_of_strongest": 2, "kinetic_energy_and_motion": "S 78%, Se 22%"}, {"frequency_cm-1": 413, "symmetry": "A", "area_percent_of_strongest": 20, "kinetic_energy_and_motion": "S 99%; stretches S–S"}, {"frequency_cm-1": 447, "symmetry": "A", "area_percent_of_strongest": 82, "kinetic_energy_and_motion": "S 100%; stretches S–S"}, {"frequency_cm-1": 471, "symmetry": "A", "area_percent_of_strongest": 3, "kinetic_energy_and_motion": "S 100%; stretches S–S"}, {"frequency_cm-1": 482, "symmetry": "A", "area_percent_of_strongest": 6, "kinetic_energy_and_motion": "S 100%; stretches S–S"}, {"frequency_cm-1": 492, "symmetry": "A", "area_percent_of_strongest": 6, "kinetic_energy_and_motion": "S 100%; stretches S–S"}], "optical_modes_by_where_symmetry_allows_them": {"Raman and infrared": "39A"}, "mean_electronic_permittivity": 5.77}, "structure": {"cell": {"a": 6.346, "b": 7.174, "c": 9.685, "alpha": 68.86, "beta": 75.93, "gamma": 78.93}, "sites": [["Sb", "1a", 0, 0, 0], ["Sb", "1a", 0.3281, 1.0603, 0.282], ["Se", "1a", 0.1411, 0.1868, 0.5939], ["Se", "1a", 0.8353, 0.6874, 0.5492], ["S", "1a", -0.0565, -0.0406, 0.7675], ["S", "1a", 0.3806, 0.0939, -0.1107], ["S", "1a", 0.5125, 0.9137, 0.0753], ["S", "1a", 0.3535, 0.7039, 0.4556], ["S", "1a", 0.5756, 0.4494, 0.2105], ["S", "1a", 0.4749, 0.6906, 0.6359], ["S", "1a", 0.5967, 0.447, -0.0062], ["S", "1a", 0.6552, 1.1477, 0.3288], ["S", "1a", 0.9225, 0.3727, -0.0781], ["S", "1a", 0.9187, 0.4301, 0.4647]], "relaxed_in": "r²SCAN+rVV10", "starting_structure": "a calculated one from the Alexandria database"}, "ground_state": {"method": "r²SCAN+rVV10", "program": "dft", "energy_above_hull_meV_per_atom": 106, "magnetic_order": "none"}, "notes_on_the_results": {"notes": ["Its lines under 50 cm⁻¹ aren't counted among the strongest, in the shares or in the efficiencies. They lie close to the laser's own line, and their areas go nearly as the inverse square of an unsure frequency. As calculated, and in percent of the strongest line above 50 cm⁻¹, those areas are 34 at 27, 24 at 39, 46 at 43 and 11 at 45 cm⁻¹.", "The line at 447 cm⁻¹ is 82% as strong as the strongest, so a small error could make them change places.", "In the vibration at 286 cm⁻¹, with the largest move of an atom taken as 0.1 Å, the first-order changes of length include −0.05 to +0.09 Å for Se–S (2.20 to 2.24 Å long, and changing most at 2.24) and −0.03 to +0.12 Å for Sb–S (2.46 to 2.53 Å long, and changing most at 2.50).", "For the three strongest lines above 50 cm⁻¹, the sites with at least 15% of the kinetic energy are: S4 (36%) in the A line at 286 cm⁻¹; S5 (46%) and S8 (39%) in the A line at 447 cm⁻¹; S8 (16%) in the A line at 120 cm⁻¹. An element's sites are numbered in the structure's order.", "With a least direct gap of only 1.82 eV in r²SCAN+rVV10, the Raman strengths are rough, and in our test a gap of 1.2 eV gave ZnO the wrong strongest line. They grow fast as a gap narrows, so any error in the gap shows in them, and a laser of 2.33 eV that is near the real gap, or above it, gives other strengths, by resonance.", "The remaining notes are on the crystal's structure and ground state.", "The crystal's relaxation moved far from the starting structure."]}, "run_times": {"this_property": ["r²SCAN+rVV10 finite-difference Γ-point phonons with their ground state (14 atoms, 48 k-points): 7.6 min on 16 vCPUs (AMD EPYC).", "r²SCAN DFPT permittivity and Born charges with their ground state (14 atoms, 48 k-points, further k-points of its own for the field's response): 5 s on one H100 GPU.", "r²SCAN DFPT Raman tensors and χ⁽²⁾ with their ground state (14 atoms, 48 k-points, 120-point k-mesh for the density and further k-points of its own for the field's response): 3.1 min on 16 vCPUs (AMD EPYC).", "Together these used 2.9 vCPU-hours and 5 s of an H100."]}}